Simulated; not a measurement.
{"formula": "V(BF4)2", "space_group": "C2/m", "property": "lattice thermal conductivity", "of": {"temperature_K": 300}, "method": {"name": "the phonons' Boltzmann equation with three-phonon, four-phonon and isotope scattering but none by spins, and wave-like tunnelling between branches, on forces from r²SCAN+U+rVV10", "program": "The DFT code, phono3py 4.13 and FourPhonon 1.3, with our own scripts for the force constants", "known_error": "Our test against measurement left out runs that failed such a check."}, "notes": ["The crystal is taken as perfectly ordered, and any mixing of its elements on one kind of site, as in a solid solution, would usually lower the conductivity, and greatly if their masses differ widely.", "The forces are those of the ferromagnetic state that was calculated, at 0 K. Heat that the spins carry is left out, and so is their scattering of phonons. That scattering would lower the lattice's part, above all where the spins are disordered. In our test at 300 K, MnF₂, MnO and MnTe, and NiO and Fe₂O₃ with a U, came out at 0.7 to 1.4 times their measured conductivities, but Cr₂O₃ at 3.4 times.", "An element's sites are numbered in the order in which the structure lists them.", "Wavevectors q are in the reciprocal axes of the conventional cell.", "The remaining notes are on the crystal's structure and ground state.", "In our tests on five chlorides and bromides, the gap in r²SCAN with a U was up to 1.5 eV too narrow. We have tested no fluoride, whose gap may be several eV too narrow.", "r²SCAN+U+rVV10 can choose the wrong magnetic order, or give one to a crystal that really has none."], "caution": "Some of these results are doubtful; see the notes after them.", "values": {"conductivity_W_per_m_K": null}, "structure": {"cell": {"a": 9.36, "b": 5.703, "c": 4.84, "beta": 102.56}, "sites": [["V", "2a", 0, 0, 0], ["B", "4i", 0.1997, 0, 0.6707], ["F", "4i", 0.1616, 0, 0.3708], ["F", "4i", 0.3462, 0, 0.7625], ["F", "8j", 0.13, 0.1951, 0.7719]], "relaxed_in": "r²SCAN+U+rVV10 (U = 1 eV on V)", "starting_structure": "a calculated one from the Alexandria database"}, "ground_state": {"method": "r²SCAN+U+rVV10", "program": "dft", "energy_above_hull_meV_per_atom": 37, "magnetic_order": "ferromagnetic", "kind_of_order_is_decided_in_this_method": false}, "notes_on_the_results": {"notes": ["The conductivity isn't settled, since much of the heat would pass by tunnelling between modes, which this method overestimates in a crystal of weakly bound layers, chains or molecules.", "The solution itself came to 1.28 W/(m K), as a mean over directions. That and the figures below may be far off, and count as no values. The force constants were fitted to the forces in 128 randomly displaced supercells, with Born charges found by perturbation theory with PBEsol+U, on the crystal as relaxed in that, with a U of 2.4 eV on V.", "By direction, the solution came to 1.08 W/(m K) along a, 0.64 along b and 2.25 along c, and its principal values are 0.64, 0.94 and 2.27. The lowest lies along b. The lowest isn't settled, since much of it is tunnelling between modes, which this method overestimates across weakly bound layers or chains. The middle principal value, 0.94, may be too high, since 29% of it is tunnelling between modes, which this method overestimates across weakly bound chains or molecules.", "The heat capacity is 2.46 MJ/(m³ K). In displacements as large as classical thermal motion's, the cubic forces are 15% of the harmonic ones. The strongest bonds set that figure, which says little of a loosely held atom. Over all the modes, most of which carry little heat, the phonons' widths are on average 6.8% of their frequencies, and would be 3.0% without four-phonon scattering. Four-phonon collisions make 32% of the scattering of those that carry the heat.", "Half of the heat is carried by phonons below 46 cm⁻¹, and nine tenths below 307, in a spectrum that reaches 1333 and whose widest gap runs from 596 to 765. Half is carried by free paths of over 6.4 nm, in modes that hold 1.2% of the heat capacity. Half is carried by phonons that are faster than 2.5 km/s, and half by those that live longer than 2.3 ps. These medians follow whichever modes still carry the heat, so more scattering can raise them.", "By frequency, in steps of 50 cm⁻¹ from zero, the shares of the heat are 58, 23, 4, 2, 0, 3, 4, 0 and 1%, with 5% above 450. By branch, counted from the lowest at each wavevector, the first 6 carry 19, 32, 26, 4, 1 and 1%, and the other 27 together 17%.", "These are the 8 modes with the largest shares of the heat on this mesh of 810 wavevectors, each with its number of equivalent wavevectors, its frequency, speed and lifetime, and their joint share: branch 2 at q = (1/5, 0, 0), ×2, 20 cm⁻¹, 4.1 km/s, 14 ps, 3.5%; branch 2 at q = (1/5, 1/9, 0), ×4, 24 cm⁻¹, 3.9 km/s, 8.3 ps, 3.2%; branch 3 at q = (0, 0, 1/9), ×2, 41 cm⁻¹, 5.1 km/s, 5.7 ps, 2.4%; branch 3 at q = (1/5, 1/9, 0), ×4, 29 cm⁻¹, 3.8 km/s, 6.3 ps, 2.3%; branch 3 at q = (1/5, 0, 0), ×2, 24 cm⁻¹, 4.1 km/s, 8.9 ps, 2.3%; branch 3 at q = (1/5, 0, −1/9), ×2, 45 cm⁻¹, 4.7 km/s, 6.3 ps, 2.1%; branch 3 at q = (0, 1/9, 1/9), ×4, 46 cm⁻¹, 4.6 km/s, 3.5 ps, 1.9%; branch 2 at q = (0, 0, 1/9), ×2, 20 cm⁻¹, 3.1 km/s, 10 ps, 1.7%. The modes nearest Γ also stand for the longer waves that the mesh misses, so their shares, and those of the lowest frequencies, depend on the mesh. The four-phonon rates are sampled at random, so the lifetime and share of a mode that is scattered mostly that way can be far off.", "It would be 48% higher without four-phonon scattering, 2% higher with one isotope of each element, and 1% lower by relaxation times, which treat every collision as resisting the flow. Tunnelling between modes gives 22% of it, or 0.28 W/(m K), which is left out of the shares of the heat above. Our own correction for the longest sound waves, which phono3py's mesh samples poorly, gives 10% of the conductivity. In grains of 100 nm, whose walls scatter every phonon, it is 1.17 W/(m K), or 91% as much. That includes 0.28 W/(m K) of tunnelling, which was calculated again with the walls' scattering added to the modes' widths. Of the heat in those grains, tunnelling aside, half is carried below 48 cm⁻¹ and nine tenths below 316, and the lowest three branches carry 75%. Tunnelling isn't calculated again for the mean values without four-phonon scattering and with one isotope of each element, but is held at 0.28 W/(m K).", "By the fitted force constants, the lowest optical mode at Γ is 90 cm⁻¹, with 97% of its kinetic energy on F (48% on F2 and 42% on F3); and the lowest mode of the waves that double the cell, at the zone-boundary point q = (1, 0, 0), is 29 cm⁻¹, moving the atoms mostly along b, with 89% of its kinetic energy on F (41% on F2 and 26% on F3) and 11% on B. Under 40 cm⁻¹ the fit can be off by tens of cm⁻¹, and can hide a weak instability. A mode can be low because its atoms are heavy, so these shares needn't show which atom is held most loosely.", "At 300 K its phonons are strongly damped. Heat then also shifts their frequencies, which is left out, and can change the value by a third or more. The widths and the four-phonon share may be too high, and the conductivity too low, since the crystal has stiff bonds, with phonons up to 1333 cm⁻¹, and where such bonds swing, as in a molecular ion, this method can overstate four-phonon scattering.", "A separate calculation of its harmonic spectrum, by frozen waves, found no imaginary mode at its own wavevectors.", "The remaining notes are on the crystal's structure and ground state.", "The crystal's relaxation moved far from the starting structure.", "The crystal lies 37 meV per atom above another structure of this formula, one built by analogy with a form of HgB₂F₈, in space group C2/c.", "The magnetic order is undecided, since the lowest states are too close to rank with confidence."]}, "run_times": {"this_property": ["Drawing of randomly displaced supercells: 2 s on 4 vCPUs (AMD EPYC).", "r²SCAN+U+rVV10 single point, 132 runs (spin-polarised): from 7 s (33 atoms, 2×2×2 k-mesh) to 47 s (55 atoms, 12 k-points) on 16 vCPUs, summing to 29 min.", "PBEsol+U single point (11 atoms, 72 k-points, spin-polarised): 10 s on 4 vCPUs (AMD EPYC).", "PBEsol+U relaxation, 2 runs (11 atoms, spin-polarised): 11 s (60 k-points, 2 steps) and 80 s (72 k-points, 27 steps) on 4 vCPUs (AMD EPYC).", "PBEsol+U relaxation (11 atoms, 216 k-points, spin-polarised, 2 steps): 12 s on 16 vCPUs (AMD EPYC).", "PBEsol+U single point with band energies, 2 runs (11 atoms, 216 k-points, spin-polarised): 9 s (bands at 36 k-points) and 17 s (bands at 117 k-points) on 16 vCPUs (AMD EPYC).", "PBEsol+U DFPT permittivity and Born charges with their ground state (11 atoms, 60 k-points, further k-points of its own for the field's response, spin-polarised): 16 s on 16 vCPUs (AMD EPYC).", "phono3py and FourPhonon, phonon Boltzmann transport with three-phonon scattering and randomly sampled four-phonon processes, after a fit of force constants to given forces (11 atoms, 810 three-phonon q-points): 8.6 min on 16 vCPUs (Intel Xeon).", "Together these used 10 vCPU-hours."]}}